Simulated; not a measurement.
{"formula": "K2Ni2TeO6", "space_group": "C2/m", "property": "electric field gradients and quadrupole couplings", "method": {"name": "r²SCAN+U (U = 2.4 eV on Ni)", "program": "our DFT code", "known_error": "In our tests on 74 crystals, none a known magnet or with a U, 83 quadrupole couplings lay typically 10% from the measured ones, but small ones can be far off, and in four salts with nearly degenerate d orbitals Fe's Mössbauer splittings were mostly 1.6 to 3 times too large."}, "notes": ["The gradients are for atoms at rest. Vzz is the tensor's principal value of largest size. A coupling is the size of eQVzz/h, for the isotope's tabulated quadrupole moment Q (Stone, IAEA, INDC(NDS)-0833, 2021). A site's number counts its element's sites in the structure's order.", "Spin–orbit coupling is left out, which can move the gradients at and beside Te. In our tests it moved some heavy elements' by next to nothing, and Bi's in Bi₂Se₃ by over half.", "The gradient at Ni is less sure than the known error says. In our repeats of gradients over 0.3 × 10²¹ V/m² that passed our other checks, our DFT code's and VASP's sizes differed by over a quarter at 17 of 48 sites of Ni and 12 of 44 of Ir, against 4% of all others.", "The gradients are those of the magnetic state, whose order, uneven filling of the orbitals or slight distortion can give a site a gradient or an asymmetry that the structure's symmetry forbids. Where it makes a site's atoms differ, the largest is given. An NQR line leaves out the hyperfine field of that order, which would split it.", "The remaining notes are on the crystal's structure and ground state.", "In our tests on oxides of divalent Mn or Ni, the gap in r²SCAN with a U was mostly too narrow, by up to 1.8 eV.", "r²SCAN+U can choose the wrong magnetic order, or give one to a crystal that really has none."], "structure": {"cell": {"a": 5.302, "b": 9.132, "c": 6.496, "beta": 108.48}, "sites": [["K", "4g", 0, 0.1754, 0], ["Ni", "4h", 0, 0.334, 0.5], ["Te", "2c", 0, 0, 0.5], ["O", "4i", 0.2445, 0, 0.3308], ["O", "8j", 0.2193, 0.156, 0.6712]], "relaxed_in": "r²SCAN+U (U = 2.4 eV on Ni)", "starting_structure": "a calculated one from the Alexandria database"}, "values": {"sites": {"K": {"Vzz_1e21_V_per_m2": -5.28, "asymmetry": 0.36, "Vzz_axis": "at 40° to its shortest bond (to O)", "isotope": "39K", "quadrupole_coupling_size_MHz": 7.7, "highest_NQR_line_MHz": 3.93}, "Ni": {"Vzz_1e21_V_per_m2": 0.92, "asymmetry": 0.3, "isotope": "61Ni", "quadrupole_coupling_size_MHz": 3.62, "highest_NQR_line_MHz": 1.84}, "Te": {"Vzz_1e21_V_per_m2": 3.92, "asymmetry": 0.02}, "O1": {"Vzz_1e21_V_per_m2": 9.38, "asymmetry": 0.15, "isotope": "17O", "quadrupole_coupling_size_MHz": 5.81, "highest_NQR_line_MHz": 1.74}, "O2": {"Vzz_1e21_V_per_m2": 9.27, "asymmetry": 0.15, "isotope": "17O", "quadrupole_coupling_size_MHz": 5.74, "highest_NQR_line_MHz": 1.71}}}, "ground_state": {"method": "r²SCAN+U", "program": "our DFT code", "energy_above_hull_meV_per_atom": 0, "magnetic_order": "antiferromagnetic"}, "run_times": {"this_property": ["Our DFT code, r²SCAN+U single point with electric field gradients (22 atoms, 147 k-points, spin-polarised): 13 s on 16 vCPUs (AMD EPYC)."]}}